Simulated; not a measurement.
{"formula": "Ti3AlC2", "space_group": "P6_3/mmc", "property": "the optical frequencies, with the atoms that move in each", "method": {"name": "lattice dynamics at Γ, starting from the crystal as relaxed in LDA", "program": "our DFT code", "run_in": "LDA", "as_run": ["Our DFT code calculated the vibrations at Γ by perturbation theory in LDA, for the relaxed crystal."], "in_general": "The harmonic frequencies at the zone centre of the primitive cell are calculated in the ground state's own method and magnetic order, for a metal or an insulator. They leave out the longitudinal shift, anharmonicity and the rest of the zone, so they can't show that a crystal is stable. Against 15 or more crystals' measurements, r²SCAN's and HSE06's highest frequency was typically 2 or 3% off, more if soft. Our DFT code gives the force constants, or VASP the forces on displaced atoms, from which our own scripts take them. The scripts impose the crystal's symmetry and the acoustic sum rule, and find the modes."}, "notes": ["Our DFT code calculated the vibrations at Γ by perturbation theory in LDA, for the relaxed crystal."], "values": {"lowest_optical_vibration_at_Γ_in_cm⁻¹": 77, "highest_vibration_at_Γ_without_the_longitudinal_shift_in_cm⁻¹": 685}, "structure": {"cell": {"a": 3.028, "c": 18.338}, "sites": [["Ti", "2a", 0, 0, 0], ["Ti", "4f", "1/3", "2/3", 0.127], ["Al", "2b", 0, 0, 0.25], ["C", "4f", "1/3", "2/3", 0.5693]], "relaxed_in": "LDA", "starting_structure": "a calculated one from the Materials Project"}, "notes_on_the_results": {"notes": ["Optical vibrations at Γ in cm⁻¹, each with the element that has the largest share of its kinetic energy: 77 (×2, 86% Ti), 118 (86% Ti), 130 (×2, 68% Al), 169 (×2, 85% Al), 191 (×2, 92% Ti), 203 (49% Ti), 207 (×2, 62% Ti), 279 (93% Ti), 292 (78% Al), 296 (×2, 100% Ti), 297 (×2, 99% Ti), 346 (53% Al), 410 (98% Ti), 423 (89% Ti), 570 (84% C), 579 (84% C), 651 (×2, 91% C), 652 (×2, 92% C), 654 (×2, 85% C), 655 (×2, 86% C), 681 (93% C), 685 (93% C).", "Each element's frequency in cm⁻¹, if one of its atoms moved in every primitive cell, all in step, with the other atoms held, as a root mean square over sites and directions: Ti 294, Al 210 and C 611. That leaves out the forces between an atom and its own copies, the nearest 3.0 Å away, so an atom that moved alone could be far faster. The root mean square of all the frequencies at Γ, with the three acoustic ones as zero, is 418 cm⁻¹."]}, "run_times": {"this_calculation": ["Our DFT code, LDA DFPT Γ-point phonons with their ground state (12 atoms, 768 k-points): 2.5 min on 16 vCPUs (Intel Xeon)."]}}